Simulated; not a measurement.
{"formula": "HfZrO4", "space_group": "Cmmm", "property": "a dopant's or impurity's charge states, levels and formation energy", "of": {"defect": "Al on Hf's site"}, "series": ["Guests on Hf's site in HfZrO4 (Cmmm)", "Al on Hf's site in different crystals"], "results": {"r²SCAN": {"method": {"name": "r²SCAN supercell at one k-point, searched from several starting structures in PBEsol, corrected for its size, and set against HSE06's band edges, with the energies of the states that are stable or nearly so from a larger supercell of 144 atoms", "program": "VASP 6.6.1 for the supercells and the alignment of the band edges, and our DFT code for the host's permittivities, gap in HSE06 and competing phases, with our own scripts for the search, the relaxations and the size correction", "known_error": "As it's run here, 23 levels of single acceptors were 0.20 eV from measured ones on average, or 48% of their mean depth, and mostly too deep. It gave no value for 1 more, which may be the harder ones. The tests of the method as it's run here weren't blind: the calculation, and our rules for which values count, were refined after results on those cases had been seen, though nothing was fitted to them. With earlier builds and no larger supercell, a blind test missed our pass mark on 15 acceptors, whose depths were 0.20 eV from measured ones on average (75% of the mean depth), and mostly too large. Localised holes have come out as much as 0.8 eV too deep, which for Zn in Ga₂O₃ was 108% of the measured depth. Formation energies were checked only for 8 interstitial 3d metals in Si, and were 0.43 eV (16%) from measured ones on average, and mostly too low.", "formation_energies": "They are VASP's, all lowered by 0.21 eV, which is our DFT code's difference from it on single points at a charge of −1, each with its own elements. That is because VASP's PAW files here are lighter."}, "values": {"host_band_gap_in_HSE06_eV": 5.3, "stable_charges": null, "transition_levels": [{"charges": "+2/+1", "above_valence_band_eV": null, "below_conduction_band_eV": null}, {"charges": "+1/0", "above_valence_band_eV": null, "below_conduction_band_eV": null}, {"charges": "0/-1", "rests_on": "the carrier's orbital in the distorted cell without it, which avoids self-interaction", "above_valence_band_eV": 0.88, "below_conduction_band_eV": 4.42, "kind": "hole localised at the defect"}], "formation_energy_with_fermi_level_at_valence_band_top_eV": {"+2": 1.54, "+1": null, "0": 2.35, "-1": 3.23}, "formation_energy_with_fermi_level_in_mid_gap_eV": 0.58, "growth_for_these_energies": {"favours_the_defect": "most", "chemical_potentials_from_elements_at_0_K_eV": {"Al": -6.62, "Hf": -9.21}, "in_equilibrium_with": ["the phases into which the crystal would decompose, in its place", "O₂ gas at 1000 K and 1 bar", "solid Al₂O₃ from the Materials Project", "solid HfO₂ from the Materials Project"]}, "unpaired_electrons": {"+2": 1, "+1": 0, "0": 1, "-1": 0}, "capture_of_a_carrier": {"charge_before": 0, "captures": "electron", "zero_phonon_line_eV": 4.42, "relaxation_energy_eV": 1.41, "mean_phonon_energy_meV": 52, "huang_rhys_factor": 27.3, "classical_barrier_to_nonradiative_capture_eV": 1.6, "emission_peak_if_radiative_eV": 3.0, "emission_width_at_300_K_eV": 0.73}}, "bader_charges": {"method": "Bader's partition of r²SCAN's density in our DFT code, on VASP's structures and spins, in units of e. They are usually much smaller than formal charges.", "by_the_cell's_charge": {"+2": {"guest": 2.6, "atom_that_it_replaces": 2.75, "nearest_neighbours": [{"element": "O", "count": 6, "mean_charge": -1.15, "in_the_perfect_crystal": -1.37}]}, "−1": {"guest": 2.6, "atom_that_it_replaces": 2.75, "nearest_neighbours": [{"element": "O", "count": 6, "mean_charge": -1.44, "in_the_perfect_crystal": -1.37}]}}}, "second_code": {"method": "Our DFT code repeated the stable states in r²SCAN as single points on VASP's structures and spins, with its own PAW files and its own energies of the elements. It then searched each for a lower electronic state, with the spin free and the atoms held. The structures, the band edges, any change in a larger supercell and any hydrogen-like estimate are taken from the first calculation, so those aren't checked. For a localised carrier only the closed shell at its structure was repeated, since its energy is taken from that.", "levels_above_valence_band": {"(0/−1)": {"VASP_eV": 0.88, "dft_eV": 0.88, "difference_as_percent_of_the_gap": 0.1}}, "formation_energy_from_the_elements_in_mid_gap": {"VASP_eV": 3.38, "dft_eV": 3.18, "difference_as_percent": -6.1}, "search_by_charge": {"+2": "It found no state more than 0.05 eV lower.", "−1": "It found no state more than 0.05 eV lower."}}}, "HSE06": {"method": {"name": "HSE06 supercell at one k-point, with the atoms relaxed from where r²SCAN left them after a search in PBEsol, and corrected for its size, with r²SCAN's changes of energy in a larger supercell of 144 atoms", "program": "Our DFT code, after the semilocal runs in VASP 6.6.1, with our own scripts for the search, the relaxations and the size correction", "known_error": "As it's run here, 22 levels of single acceptors were 0.12 eV from measured ones on average, or 29% of their mean depth. It gave no value for 2 more, which may be the harder ones. The tests of the method as it's run here weren't blind: the calculation, and our rules for which values count, were refined after results on those cases had been seen, though nothing was fitted to them. It usually binds a localised hole less deeply than the study in r²SCAN does."}, "values": {"host_band_gap_eV": 5.36, "stable_charges": null, "transition_levels": [{"charges": "+3/+2", "above_valence_band_eV": 0.5, "below_conduction_band_eV": 4.86}, {"charges": "+2/+1", "above_valence_band_eV": null, "below_conduction_band_eV": null}, {"charges": "+1/-1", "above_valence_band_eV": null, "below_conduction_band_eV": null}]}}, "DD-RSH-CAM": {"method": {"name": "DD-RSH-CAM supercell at one k-point, with the atoms relaxed from where r²SCAN left them after a search in PBEsol, and corrected for its size, with r²SCAN's changes of energy in a larger supercell of 144 atoms", "program": "Our DFT code, after the semilocal runs in VASP 6.6.1, with our own scripts for the search, the relaxations and the size correction", "known_error": "As it's run here, 20 levels of single acceptors were 0.53 eV from measured ones on average, or 122% of their mean depth, and mostly too deep. We count that as a miss. It gave no value for 4 more, which may be the harder ones. The tests of the method as it's run here weren't blind: the calculation, and our rules for which values count, were refined after results on those cases had been seen, though nothing was fitted to them. Localised holes have come out over 1 eV too deep, which for Li in MgO is over 150% of the measured depth."}, "values": {"host_band_gap_eV": 6.52, "stable_charges": null, "transition_levels": [{"charges": "+3/+2", "above_valence_band_eV": 1.15, "below_conduction_band_eV": 5.37}, {"charges": "+2/0", "above_valence_band_eV": null, "below_conduction_band_eV": null}, {"charges": "0/-1", "below_conduction_band_eV": 4.89}], "capture_of_a_carrier": {"charge_before": 0, "captures": "electron", "zero_phonon_line_eV": 4.89, "relaxation_energy_eV": 1.75, "mean_phonon_energy_meV": 53, "huang_rhys_factor": 33.0, "classical_barrier_to_nonradiative_capture_eV": 1.4, "emission_peak_if_radiative_eV": 3.14, "emission_width_at_300_K_eV": 0.82}}}}, "formation_energy_from_the_elements_in_mid_gap": {"about": "The guest comes from its element at 0 K, and any atom that it replaces returns to its own, so no compound limits their chemical potentials. The Fermi level is in the middle of HSE06's gap, and each method has its own lowest charge there. The elements have r²SCAN's structures and magnetic orders in each method, but for weak moments and moves worth under 0.05 eV, and any change that r²SCAN found in a larger supercell is added in each. Unless it's noted otherwise, the r²SCAN and rev-vdW-DF2 values are VASP's, shifted by our DFT code's difference from it on single points in r²SCAN. The HSE06 value comes from the same code and supercells as its levels, with no dispersion forces. The rev-vdW-DF2 value comes from single points in VASP on r²SCAN's structures and spins, at each charge within 0.5 eV of the lowest in r²SCAN. HSE06's and rev-vdW-DF2's formation energies haven't been checked against measurements. HSE06's value rests on elemental Hf, and a hybrid is poorly suited to a metal with partly filled d bands. The shift of VASP's values is 0.21 eV downwards.", "r²SCAN": {"program": "VASP, shifted towards our DFT code", "charge": -1, "energy_eV": 3.18}, "HSE06": {"program": "our DFT code", "charge": -1, "energy_eV": 3.29, "by_charge_with_fermi_level_at_valence_band_top_eV": {"−1": 5.97}}, "rev-vdW-DF2": {"program": "VASP, shifted towards our DFT code", "charge": -1, "energy_eV": 2.71}, "agreement": {"on_the_sign": "they agree", "spread_eV": 0.58, "spread_as_percent_of_the_mean_size": 19}}, "explaining_quantities": {"about": "These are for the first supercell, and the charges that came out stable, except those whose energy is only an estimate. Each functional relaxes from the last one's structure, and stops once it's predicted to gain under 8 meV more (16 in r²SCAN, after its first step), so distances may be a few hundredths of an Å off its own minimum, or still the last one's. One k-point can split bonds that should be equal, by as much as 6% for a soft centre in a narrow gap, and so a splitting of that size doesn't show a real distortion. A guest's move off its site may be false too. Orbitals are Kohn–Sham ones at the supercell's one k-point, which misses the band edges, and count from that functional's own valence-band top with no correction for the cell's charge, so they aren't transition levels. The nearest atoms needn't all be bonded.", "host_band_edges_on_r²SCAN's_structure_with_the_mean_potentials_aligned": {"r²SCAN": {"valence_band_top_eV": 0.0, "conduction_band_bottom_eV": 4.17}, "HSE06": {"valence_band_top_eV": -0.7, "conduction_band_bottom_eV": 4.59}}, "host_static_permittivity_in_r²SCAN_principal_values": [27.3, 30.3, 32.2], "r²SCAN": {"moments_and_shares": "within VASP's atomic spheres", "nearest_atoms_of_the_replaced_atom_Å": {"O": [2.08, 2.08, 2.09, 2.09, 2.09, 2.09]}, "by_charge": {"+2": {"is_settled": false, "nearest_atoms_Å": {"O": [1.79, 1.83, 1.92, 1.96, 1.97, 2.09]}, "guest_off_its_site_Å": 0.34, "largest_move_of_a_host_atom_Å": 1.06, "the_cell's_moment_μB": 1, "moment_on_the_guest_μB": -0.01, "highest_filled_orbital": {"eV": -0.15, "percent_on_the_guest": 0}, "lowest_empty_orbital": {"eV": 0.35, "percent_on_the_guest": 0}}, "0": {"is_settled": false, "nearest_atoms_Å": {"O": [1.93, 1.97, 1.97, 1.98, 2.0, 2.02]}, "guest_off_its_site_Å": 0.07, "largest_move_of_a_host_atom_Å": 0.2, "percent_of_the_trapped_carrier_on_the_guest": 0}, "-1": {"is_settled": false, "no_atom_moved_in_this_functional": true, "nearest_atoms_Å": {"O": [1.99, 1.99, 2.0, 2.0, 2.01, 2.02]}, "guest_off_its_site_Å": 0.02, "largest_move_of_a_host_atom_Å": 0.1, "the_cell's_moment_μB": 0, "highest_filled_orbital": {"eV": -0.05, "percent_on_the_guest": 0}, "lowest_empty_orbital": {"eV": 4.4, "percent_on_the_guest": 0}}}}, "HSE06": {"moments_and_shares": "Hirshfeld's and Voronoi's, in our DFT code", "nearest_atoms_of_the_replaced_atom_Å": {"O": [2.09, 2.09, 2.1, 2.1, 2.1, 2.1]}, "by_charge": {"+3": {"is_settled": false, "nearest_atoms_Å": {"O": [1.72, 1.79, 1.8, 1.95, 1.99, 2.33]}, "guest_off_its_site_Å": 0.57, "largest_move_of_a_host_atom_Å": 1.41, "the_cell's_moment_μB": 0, "highest_filled_orbital": {"eV": -0.15, "percent_on_the_guest": 0}, "lowest_empty_orbital": {"eV": 4.7, "percent_on_the_guest": 0}}, "+2": {"is_settled": false, "nearest_atoms_Å": {"O": [1.79, 1.83, 1.9, 1.92, 1.99, 2.1]}, "guest_off_its_site_Å": 0.35, "largest_move_of_a_host_atom_Å": 1.14, "the_cell's_moment_μB": 1, "moment_on_the_guest_μB": 0.01, "highest_filled_orbital": {"eV": -0.14, "percent_on_the_guest": 0}, "lowest_empty_orbital": {"eV": 2.07, "percent_on_the_guest": 0}}, "+1": {"is_settled": false, "nearest_atoms_Å": {"O": [1.82, 1.85, 1.91, 1.98, 2.02, 2.04]}, "guest_off_its_site_Å": 0.29, "largest_move_of_a_host_atom_Å": 0.98, "the_cell's_moment_μB": 0, "highest_filled_orbital": {"eV": -0.04, "percent_on_the_guest": 0}, "lowest_empty_orbital": {"eV": 4.92, "percent_on_the_guest": 0}}, "-1": {"is_settled": false, "nearest_atoms_Å": {"O": [1.99, 1.99, 2.0, 2.0, 2.01, 2.02]}, "guest_off_its_site_Å": 0.01, "largest_move_of_a_host_atom_Å": 0.11, "the_cell's_moment_μB": 0, "highest_filled_orbital": {"eV": -0.06, "percent_on_the_guest": 0}, "lowest_empty_orbital": {"eV": 5.54, "percent_on_the_guest": 0}}}}, "DD-RSH-CAM": {"moments_and_shares": "Hirshfeld's and Voronoi's, in our DFT code", "nearest_atoms_of_the_replaced_atom_Å": {"O": [2.09, 2.09, 2.09, 2.09, 2.1, 2.1]}, "by_charge": {"+3": {"is_settled": false, "nearest_atoms_Å": {"O": [1.72, 1.78, 1.8, 1.93, 2.03, 2.21]}, "guest_off_its_site_Å": 0.57, "largest_move_of_a_host_atom_Å": 1.43, "the_cell's_moment_μB": 0, "highest_filled_orbital": {"eV": -0.14, "percent_on_the_guest": 0}, "lowest_empty_orbital": {"eV": 6.24, "percent_on_the_guest": 0}}, "+2": {"is_settled": false, "nearest_atoms_Å": {"O": [1.8, 1.84, 1.88, 1.91, 2.04, 2.07]}, "guest_off_its_site_Å": 0.33, "largest_move_of_a_host_atom_Å": 1.11, "the_cell's_moment_μB": 1, "moment_on_the_guest_μB": 0.01, "highest_filled_orbital": {"eV": -0.14, "percent_on_the_guest": 0}, "lowest_empty_orbital": {"eV": 4.06, "percent_on_the_guest": 0}}, "0": {"is_settled": false, "nearest_atoms_Å": {"O": [1.9, 1.99, 1.99, 1.99, 2.01, 2.01]}, "guest_off_its_site_Å": 0.12, "largest_move_of_a_host_atom_Å": 0.22, "the_cell's_moment_μB": 1, "moment_on_the_guest_μB": 0.01, "highest_filled_orbital": {"eV": -0.09, "percent_on_the_guest": 0}, "lowest_empty_orbital": {"eV": 3.86, "percent_on_the_guest": 1}}, "-1": {"is_settled": false, "nearest_atoms_Å": {"O": [1.99, 1.99, 2.0, 2.01, 2.01, 2.01]}, "guest_off_its_site_Å": 0.01, "largest_move_of_a_host_atom_Å": 0.11, "the_cell's_moment_μB": 0, "highest_filled_orbital": {"eV": -0.07, "percent_on_the_guest": 0}, "lowest_empty_orbital": {"eV": 6.7, "percent_on_the_guest": 0}}}}}, "structure": {"host": {"relaxed_in": "r²SCAN", "relaxed_by": "our DFT code", "cell": {"a": 6.855, "b": 6.871, "c": 3.238}, "sites": [["Hf", "2a", 0, 0, 0], ["Zr", "2c", 0.5, 0, 0.5], ["O", "4g", 0.3043, 0, 0], ["O", "4j", 0, 0.1935, 0.5]], "starting_structure": "a calculated one from the Materials Project"}, "defect_in_r²SCAN": {"supercell_vectors_Å": [[6.855, -6.871, 0.0], [-6.855, -6.871, 0.0], [0.0, 0.0, -9.715]], "the_16_nearest_atoms_from_the_guest_by_charge_Å": {"+2, not settled": [["O", -1.78, 0.14, 0.14], ["O", 0.29, -1.17, -1.37], ["O", 1.66, 0.55, 0.8], ["O", 0.23, 1.37, -1.38], ["O", 0.19, -1.15, 1.59], ["O", 0.63, 1.3, 1.5], ["Hf", 0.32, 0.14, -3.01], ["Zr", -3.1, 0.14, -1.49], ["Hf", 0.3, 0.0, 3.46], ["O", -1.07, -3.33, 0.13], ["O", -1.76, 0.13, -3.11], ["Zr", -3.15, 0.14, 1.73], ["Zr", 0.28, -3.28, -1.49], ["O", -1.06, 3.54, 0.17], ["O", 1.63, -3.33, 0.14], ["O", -1.74, 0.16, 3.32]], "0, not settled": [["O", 0.0, -1.23, -1.48], ["O", 0.0, 1.32, 1.46], ["O", -1.97, 0.07, 0.05], ["O", 1.97, 0.07, 0.05], ["O", 0.0, -1.23, 1.58], ["O", 0.0, 1.34, -1.51], ["Hf", 0.0, 0.07, -3.13], ["Hf", 0.0, -0.07, 3.32], ["O", -1.35, -3.4, 0.03], ["O", 1.35, -3.4, 0.03], ["Zr", 0.0, -3.31, -1.58], ["Zr", 0.0, -3.31, 1.64], ["Zr", -3.35, 0.06, -1.56], ["Zr", 3.35, 0.06, -1.56], ["Zr", 3.37, 0.06, 1.62], ["Zr", -3.37, 0.05, 1.63]], "-1, not settled": [["O", 0.0, 1.27, 1.53], ["O", 0.0, 1.27, -1.53], ["O", 2.0, -0.02, 0.0], ["O", -2.0, -0.02, 0.0], ["O", 0.0, -1.3, 1.53], ["O", 0.0, -1.31, -1.54], ["Hf", 0.0, -0.02, -3.19], ["Hf", 0.0, -0.01, 3.19], ["O", -1.35, 3.43, 0.0], ["O", 1.35, 3.43, 0.0], ["Zr", 3.35, -0.02, 1.59], ["Zr", -3.35, -0.02, -1.59], ["Zr", -3.36, -0.02, 1.59], ["Zr", 3.36, -0.02, -1.6], ["O", -1.35, -3.46, 0.0], ["O", 1.35, -3.46, 0.0]]}}}, "notes": {"on all the methods": ["Charges from +3 to −1 were calculated, in a supercell of 72 atoms whose images lie 9.7 Å apart. There, at one mean-value k-point, away from Γ, VASP relaxed 48 defect structures with PBEsol, and then, with r²SCAN, the best at each charge that the defect held. A relaxation stops, often at its first step in the second functional, once it is predicted to gain under 4 meV more in the first or 8 meV in the second (16 after its first step), and that gain is counted. One that runs out of steps may have up to 50 meV left. The size correction (after Kumagai and Oba) uses a static permittivity of 27 to 32 by axis. Of the structures in PBEsol, 28 began from random distortions, at charges of +2, +1 and −1, and twelve of these came to no usable end. Where PBEsol left other forms near the best there, the lowest few were relaxed in r²SCAN too. That stage found no clearly lower state that is counted.", "Only the nearest neighbours are listed, so longer bonds may be left out.", "Every value leaves out spin–orbit coupling, which in r²SCAN hardly changes the host's gap.", "The host was relaxed with its symmetry kept. On a coarser k-mesh that both codes took, VASP's gap with the supercell's PAW files differs from our DFT code's in HSE06 by −0.014 eV (−0.3%), and in DD-RSH-CAM by −0.007 eV (−0.1%).", "DD-RSH-CAM's share of exact exchange comes from the electronic permittivity in r²SCAN, and wasn't made self-consistent. Fitted to the screening in the random-phase approximation on r²SCAN's bands, its inverse range is 1.44 Å⁻¹.", "The search can still miss a lower structure. In 91 settled defects of a random sample, twelve further random starting structures at each charge that they held lowered the least energy at some Fermi level by over 0.1 eV in 11, in r²SCAN's first supercell. The median of those falls was 0.4 eV (17% of the gap), and the largest 1.9 eV. Counting unstable charges too, 27 of 424 states fell by over 0.1 eV. This record's values include no such further random structures.", "To scale any error here, 0.1 eV is 1.9% of this crystal's gap in HSE06. The tests and other runs of ours that the methods' notes cite mostly used earlier builds of the programs."], "on r²SCAN": ["Aligned by the mean electrostatic potential, HSE06's valence-band top lies 0.70 eV below r²SCAN's, and its conduction-band bottom 0.42 eV above r²SCAN's, whose gap is 4.17 eV with the supercell's settings. Unless it is said below, a deep level stays put while those edges move, so its depth changes by that edge's shift.", "With r²SCAN, VASP also relaxed the states that are stable or nearly so in a larger supercell, of 144 atoms whose images lie 13.7 Å apart, and corrected them likewise. That changed their energies by +0.05 eV at +2, −0.02 eV at +1, −0.02 eV at 0 with the hole trapped and −0.05 eV at −1. The results include those changes, while the structures and the relaxation that follows a capture are the first cell's. Any other charge takes the change of the nearest one that was repeated without a trapped carrier. Counting from the valence-band top, the first cell alone gave (+2/0) unsettled at 0.44 eV; (0/−1) at 0.91 eV.", "The charges' crossing (+2/−1) lies 0.56 eV above the valence-band top. At the level (0/−1) the hole is localised on a single O (one with 1 Al, 1 Hf and 1 Zr neighbours). Its energy is taken from the orbital that it empties, in the distorted cell with that orbital filled, since r²SCAN would spread it out, and moves with the valence-band top from r²SCAN to HSE06.", "At a charge of −1, it has 6 O at 1.99 to 2.02 Å, where Hf had 6 O at 2.09 Å. At a charge of +2, with one unpaired electron and 70% of the atoms' spin on two O, it has 6 O at 1.79 to 2.09 Å, where Hf had 6 O at 2.09 Å, and lies 0.3 Å off the site, and one O atom has moved 1.1 Å off its site, and two O have formed a bond of 1.46 Å. At a charge of 0 the defect has the localised hole. 79% of its orbital is on one O. The O's bond to Al, of 1.99 Å, shortens by 0.02 Å, its bond to Zr, of 2.08 Å, lengthens by 0.24 Å, and its bond to Hf, of 2.10 Å, lengthens by 0.22 Å.", "These energies put the crystal 53 meV per atom above its competing phases of other formulas, so it is taken as level with them, which narrows the chemical potentials' range or fixes them.", "At a charge of 0 the defect can capture an electron from the conduction-band bottom, which frees 4.42 eV. The atoms then move, by 3.5 amu^½ Å in mass-weighted distance, and give 1.41 eV to phonons, so the emission peaks at 3.00 eV. Of that relaxation, 0.40 eV is the correction for the cell's size, mostly for the ions' polarisation beyond it. The motion and its forces are only those within the cell. By the forces that set off that motion, the phonons' mean energy is 52 meV, and so the Huang–Rhys factor is 27. That makes the band 0.64 eV wide at half its height in the cold, and 0.73 eV at 300 K. The two states' parabolas cross 1.6 eV up, which is the classical barrier to capture without light. Any error in HSE06's gap passes into these energies. Stiff modes rule the phonons' mean energy, so the Huang–Rhys factor is a lower bound. The electron is taken from its band's edge, though by this method it first traps itself in this crystal, by 0.37 eV, which would lower the zero-phonon line by as much. In our tests of an earlier version of this method in GaN, emission peaks were 0.15 to 0.9 eV too low, or 4 to 26% of its gap.", "The closed shell at a charge of +1 came out unstable beside a stable open one, from whose structure it may not have been started. So a lower form or spin of it may have been missed, and its energy and levels aren't settled. By this method a hole also traps itself in the perfect crystal, by 0.34 eV, so no more than the rest of its depth binds it to the defect.", "These numbers aren't settled, and are only for information. The charges that came out stable are +2, 0 and −1. With the Fermi level at the valence-band top, the formation energy came out at 2.15 eV at a charge of +1. Counted from the valence-band top, the runs put the level (+2/0) at 0.41 eV.", "O₂ is taken as no richer than at 1000 K and 1 bar, and all else is at 0 K. With the Fermi level less than 2.06 eV below the conduction-band bottom its energy is below zero, so it would form until it had pushed the Fermi level back. No growth is in equilibrium with so unstable a crystal. ", "Its structure at a charge of +1 isn't described here, and may differ by bonds that are broken or made. HSE06 often makes so wide a gap too narrow, by a few tenths of an eV or, in the widest, by over 2 eV, so levels may lie further from one edge or both than is given, and one just inside the true gap may be missed. The edges' error also passes into the formation energies of charged states, and of those with a shallow or localised carrier.", "At a charge of +2, some of the holes are in a bond between the host's own O atoms. In r²SCAN the lowest such bond that we found in the perfect crystal, calculated likewise, has its own level (+2/0) 0.01 eV above the valence-band top.", "The chemical potentials rest on energies at 0 K in r²SCAN, by our DFT code, of the elements, the host and any competing phases, each relaxed within its symmetry and searched for lower magnetic states in small cells. Those phases were picked from lists of known and predicted crystals by earlier calculations and learned potentials' estimates, so one may have been missed. Unmeasured cells that seem to be only the host with a little of the guest weren't counted.", "Between the charges +2 and −1 this Al's Bader charge changes by only 0.01 e, so the carriers that make that difference probably lie mostly on the host's atoms."], "on HSE06": ["Our DFT code then relaxed the perfect cell and six of the defect's structures in HSE06, on the same lattice. The perfect cell's atoms moved by up to 0.01 Å, which gained 0.09 eV, and the defect's structures were given the same moves beforehand. The valence-band top and the gap of 5.36 eV are HSE06's by our DFT code for the crystal's own cell, whose atoms were relaxed likewise, but on a k-mesh and with its symmetry kept. That widened the gap by 0.06 eV.", "The study in r²SCAN has these doubts. The closed shell at a charge of +1 came out unstable beside a stable open one, from whose structure it may not have been started. So a lower form or spin of it may have been missed, and its energy and levels aren't settled. By this method a hole also traps itself in the perfect crystal, by 0.34 eV, so no more than the rest of its depth binds it to the defect. The hybrid started only from its structures, so a level beside a charge of +1 isn't settled here either.", "At each structure's end our DFT code searched for a lower electronic state, with the net spin free. The atoms were held in that search, so it can miss a state that is lower only once they have moved. For the states that count it found none more than 0.03 eV lower.", "With r²SCAN, VASP also relaxed the states that are stable or nearly so in a larger supercell, of 144 atoms whose images lie 13.7 Å apart, and corrected them likewise. That changed their energies by +0.05 eV at +2, −0.02 eV at +1, −0.02 eV at 0 and −0.05 eV at −1. HSE06 wasn't run in that cell, and its energies at those charges are given the same changes. Any other charge takes the change of the nearest one that was repeated without a trapped carrier. Where its own hole is spread and not trapped, that state takes the change of the one without it.", "As the Fermi level rises through the gap, the defect's charge seems to go from +3 to +2, then +1, then −1. (+3/+2) lies 0.50 eV above the valence-band top and 4.86 eV below the conduction-band bottom. (+2/+1) isn't settled, and came out 0.58 eV above the valence-band top and 4.78 eV below the conduction-band bottom. (+1/−1) isn't settled, and came out 0.73 eV above the valence-band top and 4.63 eV below the conduction-band bottom. It takes more than one electron at once (negative U), and there the charge 0 lies 0.14 eV higher.", "Counting from the valence-band top, the study from r²SCAN's energies, in HSE06's gap of 5.30 eV on r²SCAN's structure, has (+2/0) unsettled at 0.41 eV; (0/−1) at 0.88 eV. That study's energy at a charge of 0 isn't plain r²SCAN's, whose self-interaction tends to spread a carrier. The trapped hole's energy is taken from its orbital, as calculated in the same structure without that carrier. Not all of that study's levels are settled.", "At a charge of −1, it has 6 O at 1.99 to 2.02 Å, where Hf had 6 O at 2.10 Å. At a charge of +1, it has 6 O at 1.82 to 2.04 Å, where Hf had 6 O at 2.10 Å, and lies 0.3 Å off the site, and one O atom has moved 1.0 Å off its site, and two O have formed a bond of 1.49 Å. At a charge of +2, with one unpaired electron and 66% of the atoms' spin on one O, it has 6 O at 1.79 to 2.10 Å, where Hf had 6 O at 2.10 Å, and lies 0.4 Å off the site, and one O atom has moved 1.1 Å off its site, and two O have formed a bond of 1.44 Å. At a charge of +3, it has 5 O at 1.72 to 1.99 Å, where Hf had 6 O at 2.10 Å (of which 1 O is now 2.33 Å away), and lies 0.6 Å off the site, and one O atom has moved 1.4 Å off its site, and two O have formed a bond of 1.43 Å.", "The defect's own relaxation in HSE06 gained 1.44 eV at +3, 0.12 eV at +2, 0.06 eV at +1, 0.02 eV at 0 and 0.01 eV at −1. With self-interaction taken out, the study in r²SCAN traps a hole 0.88 eV from the valence-band top, at a charge of 0. Methods can differ by half an eV or more on such a carrier, even on one structure.", "The following capture's numbers are only for information, and aren't settled, since one of its two states isn't counted as stable. At a charge of 0 the defect can capture an electron from the conduction-band bottom, which frees 4.76 eV. Of that relaxation, 0.41 eV is the correction for the cell's size, mostly for the ions' polarisation beyond it. The motion and its forces are only those within the cell. By the forces that set off that motion, the phonons' mean energy is 53 meV, and so the Huang–Rhys factor is 31. That makes the band 0.69 eV wide at half its height in the cold, and 0.79 eV at 300 K. The two states' parabolas cross 1.5 eV up, which is the classical barrier to capture without light. Any error in HSE06's gap passes into these energies. This capture is at the level (0/−1), 0.59 eV above the valence-band top and 4.76 eV below the conduction-band bottom. That isn't among the levels above, since the state at a charge of 0 misses being stable by 0.14 eV where it comes nearest. In that state, with one unpaired electron and 82% of the atoms' spin on one O, it has 6 O at 1.91 to 2.01 Å, where Hf had 6 O at 2.10 Å.", "HSE06 often makes so wide a gap too narrow, by a few tenths of an eV or, in the widest, by over 2 eV, so levels may lie further from one edge or both than is given, and one just inside the true gap may be missed.", "The search can miss holes that are trapped on separate anions, and the hybrid was given a further start for them only where its notes say so, on one choice of atoms. So a state with several holes may lie lower than any here, by some tenths of an eV or more, which would move or add levels on the valence band's side.", "At a charge of +3, some of the holes are in a bond between the host's own O atoms. In HSE06 the lowest such bond that we found in the perfect crystal, calculated likewise, has its own level (+2/0) 0.17 eV above the valence-band top. The perfect crystal wasn't tried with several such bonds, which may attract each other, so a level at which a second one forms may still be the host's.", "This Al has no valence electron left to give once the defect's charge is −1, so at +1 and +3 the further holes are on the host's atoms."], "on DD-RSH-CAM": ["Our DFT code then relaxed the perfect cell and six of the defect's structures in DD-RSH-CAM, on the same lattice. The perfect cell's atoms moved by up to 0.02 Å, which gained 0.13 eV, and the defect's structures were given the same moves beforehand. The valence-band top and the gap of 6.52 eV are DD-RSH-CAM's by our DFT code for the crystal's own cell, whose atoms were relaxed likewise, but on a k-mesh and with its symmetry kept. That widened the gap by 0.09 eV. DD-RSH-CAM's share of exact exchange falls from 100% at short range to 22% at long range, which is the inverse of the crystal's electronic permittivity, and is half way between at 0.3 Å. Where a band edge is made of d levels whose shell isn't full, DD-RSH-CAM's gap can be far too wide: by 1 to 3 eV in the monoxides from MnO to NiO (Liu et al., 2020, J. Phys.: Condens. Matter 32, 015502). In our tests it is 0.7 eV too wide in TiO₂, whose shell is empty, and in LiCoO₂, whose cobalt has no moment, it is 6.5 eV where HSE06 gives 4.2.", "The study in r²SCAN has these doubts. The closed shell at a charge of +1 came out unstable beside a stable open one, from whose structure it may not have been started. So a lower form or spin of it may have been missed, and its energy and levels aren't settled. By this method a hole also traps itself in the perfect crystal, by 0.34 eV, so no more than the rest of its depth binds it to the defect. The hybrid started only from its structures, so a level beside a charge of +1 isn't settled here either.", "At each structure's end our DFT code searched for a lower electronic state, with the net spin free. The atoms were held in that search, so it can miss a state that is lower only once they have moved. For the states that count it found none more than 0.03 eV lower.", "With r²SCAN, VASP also relaxed the states that are stable or nearly so in a larger supercell, of 144 atoms whose images lie 13.7 Å apart, and corrected them likewise. That changed their energies by +0.05 eV at +2, −0.02 eV at +1, −0.02 eV at 0 and −0.05 eV at −1. DD-RSH-CAM wasn't run in that cell, and its energies at those charges are given the same changes. Any other charge takes the change of the nearest one that was repeated without a trapped carrier. Where its own hole is spread and not trapped, that state takes the change of the one without it.", "As the Fermi level rises through the gap, the defect's charge seems to go from +3 to +2, then 0, then −1. (+3/+2) lies 1.15 eV above the valence-band top and 5.37 eV below the conduction-band bottom. (+2/0) isn't settled, and came out 1.54 eV above the valence-band top and 4.98 eV below the conduction-band bottom.", "Counting from the valence-band top, the study from r²SCAN's energies, in HSE06's gap of 5.3 eV, has (+2/0) unsettled at 0.41 eV; (0/−1) at 0.88 eV. That puts (0/−1) 4.42 eV below HSE06's conduction-band bottom. That study's energy at a charge of 0 isn't plain r²SCAN's, whose self-interaction tends to spread a carrier. The trapped hole's energy is taken from its orbital, as calculated in the same structure without that carrier. Not all of that study's levels are settled.", "At a charge of −1, it has 6 O at 1.99 to 2.01 Å, where Hf had 6 O at 2.10 Å. At a charge of 0, with one unpaired electron and 87% of the atoms' spin on one O, it has 6 O at 1.90 to 2.01 Å, where Hf had 6 O at 2.10 Å. At a charge of +2, with one unpaired electron and 85% of the atoms' spin on one O, it has 6 O at 1.80 to 2.07 Å, where Hf had 6 O at 2.10 Å, and lies 0.3 Å off the site, and one O atom has moved 1.1 Å off its site, and two O have formed a bond of 1.46 Å. At a charge of +3, it has 6 O at 1.72 to 2.21 Å, where Hf had 6 O at 2.10 Å, and lies 0.6 Å off the site, and one O atom has moved 1.4 Å off its site, and two O have formed a bond of 1.41 Å.", "The defect's own relaxation in DD-RSH-CAM gained 2.56 eV at +3, 0.35 eV at +2, 0.12 eV at +1, 0.04 eV at 0 and 0.01 eV at −1. With self-interaction taken out, the study in r²SCAN traps a hole 0.88 eV from the valence-band top, at a charge of 0. Methods can differ by half an eV or more on such a carrier, even on one structure.", "At a charge of 0 the defect can capture an electron from the conduction-band bottom, which frees 4.89 eV. The atoms then move, by 3.9 amu^½ Å in mass-weighted distance, and give 1.75 eV to phonons, so the emission peaks at 3.14 eV. Of that relaxation, 0.42 eV is the correction for the cell's size, mostly for the ions' polarisation beyond it. The motion and its forces are only those within the cell. By the forces that set off that motion, the phonons' mean energy is 53 meV, and so the Huang–Rhys factor is 33. That makes the band 0.72 eV wide at half its height in the cold, and 0.82 eV at 300 K. The two states' parabolas cross 1.4 eV up, which is the classical barrier to capture without light. Any error in DD-RSH-CAM's gap passes into these energies. Stiff modes rule the phonons' mean energy, so the Huang–Rhys factor is a lower bound. This hybrid's light, as it's calculated here, wasn't checked against measurement.", "The search can miss holes that are trapped on separate anions, and the hybrid was given a further start for them only where its notes say so, on one choice of atoms. So a state with several holes may lie lower than any here, by some tenths of an eV or more, which would move or add levels on the valence band's side.", "At a charge of +3 or +2, some of the holes are in a bond between the host's own O atoms. In DD-RSH-CAM the lowest such bond that we found in the perfect crystal, calculated likewise, has its own level (+2/0) 0.93 eV above the valence-band top. The perfect crystal wasn't tried with several such bonds, which may attract each other, so a level at which a second one forms may still be the host's.", "This Al has no valence electron left to give once the defect's charge is −1, so at +3 the further holes are on the host's atoms."]}, "run_times": ["HSE06 single point, with a search for lower states, in our DFT code (72 atoms): 20 s on one H200.", "HSE06 relaxation, with a search for lower states, in our DFT code (72 atoms): 18 s on one H200.", "HSE06 band edges of the host in our DFT code (6 atoms): 9 s on 16 vCPUs (AMD EPYC).", "HSE06 relaxation of the host's own cell in our DFT code (6 atoms): 38 s on 8 vCPUs (Intel Xeon).", "HSE06 band edges of the host in our DFT code (6 atoms): 15 s on 8 vCPUs (AMD EPYC).", "HSE06 relaxation, with a search for lower states, in our DFT code, 6 runs (72 atoms): 999 to 2,740 s each on 8 vCPUs (AMD EPYC, Intel Xeon).", "DD-RSH-CAM single point, with a search for lower states, in our DFT code (72 atoms): 28 s on one H200.", "DD-RSH-CAM relaxation, with a search for lower states, in our DFT code (72 atoms): 21 s on one H200.", "DD-RSH-CAM band edges of the host in our DFT code (6 atoms): 15 s on 16 vCPUs (AMD EPYC).", "DD-RSH-CAM relaxation of the host's own cell in our DFT code (6 atoms): 37 s on 8 vCPUs (AMD EPYC).", "DD-RSH-CAM band edges of the host in our DFT code (6 atoms): 45 s on 8 vCPUs (Intel Xeon).", "DD-RSH-CAM relaxation, with a search for lower states, in our DFT code, 6 runs (72 atoms): 1,673 to 6,415 s each on 8 vCPUs (Intel Xeon).", "HSE06 single point, with a search for lower states, in our DFT code (72 atoms): 199 s on 8 vCPUs (AMD EPYC).", "DD-RSH-CAM single point, with a search for lower states, in our DFT code (72 atoms): 357 s on 8 vCPUs (AMD EPYC).", "HSE06 single point of a reference in our DFT code, 2 runs (1 to 2 atoms): 11 to 61 s each on 8 vCPUs (AMD EPYC).", "r²SCAN single point, with a search for lower states, in our DFT code, 4 runs (72 atoms): 44 to 73 s each on 8 vCPUs (AMD EPYC, Intel Xeon).", "r²SCAN single point of a reference in our DFT code, 2 runs (1 to 2 atoms): 3 to 7 s each on 8 vCPUs (AMD EPYC)."]}